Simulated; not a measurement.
{"formula": "Ag3MoO3F3", "space_group": "R3", "property": "infrared spectrum", "method": {"name": "r²SCAN, from the harmonic vibrations at Γ and the Born charges", "program": "dft", "known_error": "In our tests of r²SCAN on 200 measured infrared and Raman lines of 41 crystals, half of the frequencies were within 1.6% and nine in ten within 7%, soft ones worst, but no intensity was compared with a measurement."}, "notes": ["By symmetry, the optical modes are 9A + 9E, seen in both Raman and infrared spectra.", "Only a few kinds of bond are examined in naming a mode's motion, so it may also stretch others.", "The lines are at their harmonic, transverse frequencies. Stability away from Γ wasn't calculated. Intensities are areas, averaged over directions and for a mole of the formula as it's written. A relative one has the largest as 100. Brackets give the direction of the field that is absorbed. Only the main shares of the kinetic energy are given.", "The remaining notes are on the crystal's structure and ground state.", "r²SCAN puts Cu's and Ag's filled d levels too high, so such a compound's gap is typically 0.8 to 1.5 eV too narrow, and can close."], "values": {"infrared_active_lines": 18, "strongest_line_cm-1": 764, "its_intensity_km_per_mol": 2887, "total_intensity_km_per_mol": 4873, "highest_polar_longitudinal_frequency_cm-1": 862, "lines": [{"frequency_cm-1": 35, "symmetry": "A (∥ c)", "relative_intensity": 1, "raman_active": true, "kinetic_energy": "Ag 80%"}, {"frequency_cm-1": 50, "symmetry": "E (⊥ c)", "relative_intensity": 0, "raman_active": true, "kinetic_energy": "Ag 38%, O 36%, F 24%"}, {"frequency_cm-1": 61, "symmetry": "A (∥ c)", "relative_intensity": 0, "raman_active": true, "kinetic_energy": "Ag 98%"}, {"frequency_cm-1": 86, "symmetry": "A (∥ c)", "relative_intensity": 3, "raman_active": true, "kinetic_energy": "Ag 57%"}, {"frequency_cm-1": 91, "symmetry": "E (⊥ c)", "relative_intensity": 0, "raman_active": true, "kinetic_energy": "Ag 90%"}, {"frequency_cm-1": 109, "symmetry": "E (⊥ c)", "relative_intensity": 0, "raman_active": true, "kinetic_energy": "Ag 63%, F 19%, O 15%"}, {"frequency_cm-1": 139, "symmetry": "E (⊥ c)", "relative_intensity": 14, "raman_active": true, "kinetic_energy": "F 47%, Ag 30%"}, {"frequency_cm-1": 176, "symmetry": "E (⊥ c)", "relative_intensity": 2, "raman_active": true, "kinetic_energy": "O 31%, F 28%, Mo 28%"}, {"frequency_cm-1": 199, "symmetry": "A (∥ c)", "relative_intensity": 0, "raman_active": true, "kinetic_energy": "F 86%"}, {"frequency_cm-1": 257, "symmetry": "A (∥ c)", "relative_intensity": 0, "raman_active": true, "kinetic_energy": "O 61%, F 25%", "motion": "turns MoO₃ groups"}, {"frequency_cm-1": 280, "symmetry": "E (⊥ c)", "relative_intensity": 15, "raman_active": true, "kinetic_energy": "F 70%, Mo 17%"}, {"frequency_cm-1": 299, "symmetry": "A (∥ c)", "relative_intensity": 0, "raman_active": true, "kinetic_energy": "F 72%, O 25%"}, {"frequency_cm-1": 331, "symmetry": "A (∥ c)", "relative_intensity": 3, "raman_active": true, "kinetic_energy": "O 79%, Mo 17%", "motion": "bends MoO₃ groups"}, {"frequency_cm-1": 350, "symmetry": "E (⊥ c)", "relative_intensity": 4, "raman_active": true, "kinetic_energy": "F 50%, O 48%"}, {"frequency_cm-1": 384, "symmetry": "E (⊥ c)", "relative_intensity": 2, "raman_active": true, "kinetic_energy": "O 50%, F 48%"}, {"frequency_cm-1": 427, "symmetry": "A (∥ c)", "relative_intensity": 18, "raman_active": true, "kinetic_energy": "F 78%, Mo 22%", "motion": "stretches Mo–F"}, {"frequency_cm-1": 764, "symmetry": "E (⊥ c)", "relative_intensity": 100, "raman_active": true, "kinetic_energy": "O 82%, Mo 18%", "motion": "stretches Mo–O antisymmetrically"}, {"frequency_cm-1": 853, "symmetry": "A (∥ c)", "relative_intensity": 5, "raman_active": true, "kinetic_energy": "O 94%", "motion": "stretches Mo–O symmetrically"}]}, "structure": {"cell": {"a": 5.918, "c": 13.725}, "sites": [["Ag", "3a", 0, 0, 0], ["Ag", "3a", 0, 0, 0.2258], ["Ag", "3a", 0, 0, 0.4858], ["Mo", "3a", 0, 0, 0.7522], ["O", "9b", 0.0285, 0.2842, 0.8062], ["F", "9b", 0.0928, 0.6929, 0.313]], "relaxed_in": "r²SCAN", "starting_structure": "a calculated one from the Open Quantum Materials Database"}, "ground_state": {"method": "r²SCAN", "program": "dft", "energy_above_hull_meV_per_atom": 0, "magnetic_order": "none"}, "notes_on_the_results": {"notes": ["The Born charges, as means over directions and each element's atoms, are 1.39 for Ag, 5.45 for Mo, −1.80 for O and −1.40 for F. A line's dipole needn't follow from the mean Born charges, since their principal values run from 4.18 to 6.08 for Mo, from −3.59 to −0.86 for O and from −2.31 to −0.81 for F."]}, "run_times": {"this_property": ["r²SCAN DFPT Γ-point phonons, permittivity and Born charges with their ground state (10 atoms, 5×5×5 k-mesh, further k-points of its own for the field's response): 29 s on 16 vCPUs (AMD EPYC)."]}}